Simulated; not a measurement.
{"material": "Gd on GaN(000-1)", "family": "contacts to nitride semiconductors", "design": {"semiconductor": "GaN", "face": "(000-1)", "contact": "Gd"}, "name": "Gd on GaN(000-1)", "semiconductor": "GaN", "semiconductor_face": "(000-1)", "contact": "Gd", "contact_structure": "hcp", "contact_space_group": "P6_3/mmc", "spin": "none, so any magnetic order is left out", "terminating_element": null, "segregated_element": null, "method": "Periodic cells of alternating semiconductor and contact, each with two interfaces and its own orientation of the contact, which takes the strain. The learned potential PET-MAD chose each cell's endings and arrangement. Our DFT code then relaxed all but the semiconductor's middle in r²SCAN (PAW, 480 eV). That build's own runs of the bulk crystals set its energies and levels against tables of the crystals' lattices, energies of formation and HSE06 band edges. Those tables and the comparison with measurements were made beforehand, with older builds of our DFT code. A barrier joins r²SCAN's Fermi level to the bulk's HSE06 band edges through the electrostatic potential in that middle, with spin–orbit coupling in the valence edge. It is the named face's, and the interface energy is the mean of that face's and the opposite one's. The interface energy is against the bulk semiconductor and the strained contact, whose strain energy is the learned potential's, at the chemical potentials given, which are in the middle of any range that is left free, and against the pure element for any added atoms. That with no reservoir has each cell at the potentials that favour it least, of those that the two crystals allow. A relaxation has settled once its forces are under 0.12 eV/Å and the next step promises under 0.03 eV, or once they are under 0.35 eV/Å and two steps have gained under 0.03 eV.", "check_against_measurements": {"summary": "This method failed its comparison with measurements on such contacts. Against published electron barriers of 13 contacts on GaN and AlN, it was 1.16 eV off (root mean square), though studies of n-type and p-type layers differ by more than that among themselves. Within one study, the difference between two contacts was 1.00 eV off, which is worse than the 0.42 eV of predicting none. AlGaN₂, BN, most compounds and interface energies are unchecked. That comparison came before the search was made to favour stoichiometric faces, and a rerun of most of its cases was still worse than predicting none. The calculated gaps of GaN and AlN are 3.15 and 5.61 eV, against a measured 3.43 (Liu et al., MRS Proceedings) and 6.02 (Physical Review B 82, 075208, 2010). So these values are this method's, and aren't known to be a real contact's.", "properties": {}}, "notes": ["on this polar face the barrier is rough, as the potential's slope in the semiconductor's middle is followed in a straight line to the face", "the 4f electrons of Gd are held in the core, as for a trivalent atom", "every interface is clean and at 0 K; the search lets the outer 3 to 4 Å of each crystal mix, which for a reactive metal can take up most or all of the contact, as that may be only 11 Å thick", "the search is short and can miss the lowest arrangement, and the barriers have no image lowering or band bending", "the k-mesh is shifted to leave out the zone's centre, so states at a band's very edge aren't sampled; a negative barrier means that the Fermi level lies in the band, and its size is rough", "VASP supplied the band edges' small steps from the k-mesh to the true extrema, and the spin–orbit shift", "the learned potential was given Y in place of Gd", "in choosing the cells, any more or less N than a stoichiometric face has was priced at whichever end of the semiconductor's range of chemical potentials favours it least", "the search could add or remove outer atoms, so the element that meets the contact needn't be the one that usually ends this face"], "caution": "Some of these results are doubtful; see the notes after them.", "electron_barrier_eV": 0.75, "hole_barrier_eV": 2.41, "hse06_band_gap_eV": 3.15, "interface_energy_J_per_m2": -3.45, "interface_energy_with_no_reservoir_J_per_m2": -2.71, "values_are": "means over the cells", "cells_without_a_result": 0, "barrier_standard_error_eV": 0.27, "barrier_standard_error_is": "from the 0.27 eV by which such a contact's cells usually scatter", "chemical_potentials_against_the_elements_eV": {"Ga": -0.65, "N": -0.65, "Gd": 0.0}, "cells": [{"contact_face": "(0001)", "contact_strains_percent": [0.3, 0.3], "area_angstrom2": 35.2, "formula": "Ga32Gd18N37", "electron_barrier_eV": 0.75, "hole_barrier_eV": 2.41, "interface_energy_J_per_m2": -3.45, "rough_electron_barrier_at_the_opposite_face_eV": 0.61, "depth_of_the_deepest_atom_whose_bonding_differs_from_the_bulks_angstrom": 5.5, "k_mesh": [6, 6, 1], "largest_force_eV_per_angstrom": 0.174, "relaxation_settled": true, "thickest_mixed_layer_angstrom": 5.1, "contact_atoms": 18, "contact_atoms_over_3.6_angstrom_from_the_semiconductors": 6, "structure_from_the_learned_potential": {"lattice_angstrom": [[6.377, 0.0, 0.0], [3.188, 5.523, 0.0], [0.097, 0.542, 39.015]], "species": ["Gd", "Gd", "Gd", "N", "N", "N", "Gd", "Gd", "Gd", "N", "N", "N", "Ga", "Ga", "Gd", "Ga", "Ga", "N", "Ga", "Ga", "Ga", "Ga", "N", "N", "N", "N", "Ga", "Ga", "Ga", "Ga", "N", "N", "N", "N", "Ga", "Ga", "Ga", "Ga", "N", "N", "N", "N", "Ga", "Ga", "Ga", "Ga", "N", "N", "N", "N", "Ga", "Ga", "Ga", "Ga", "N", "N", "N", "N", "Ga", "Ga", "Ga", "Ga", "N", "N", "N", "N", "Ga", "Ga", "Ga", "Ga", "N", "N", "N", "N", "Gd", "Gd", "N", "N", "Gd", "Gd", "Gd", "Gd", "Gd", "Gd", "Gd", "Gd", "Gd"], "cartesian_positions_angstrom": [[2.32, 3.291, -14.76], [5.546, 1.469, -14.622], [5.54, 5.116, -14.675], [7.676, 5.109, -13.853], [4.4, 3.31, -13.812], [1.327, 1.464, -13.78], [3.347, 1.505, -11.97], [3.426, 5.08, -11.944], [6.664, 3.271, -11.755], [5.553, 5.137, -11.239], [5.493, 1.403, -11.345], [2.413, 3.31, -10.921], [2.768, -0.165, -9.355], [5.124, 1.134, -9.468], [2.839, 3.446, -8.75], [5.839, 3.144, -8.014], [0.798, 0.702, -7.978], [7.638, 2.557, -7.431], [0.016, -0.039, -5.678], [1.568, 2.742, -5.541], [3.208, 0.011, -5.193], [4.767, 2.8, -5.693], [4.819, 0.945, -4.936], [6.371, 3.68, -4.862], [1.591, 0.912, -4.86], [3.168, 3.666, -4.918], [4.783, 0.92, -2.917], [6.377, 3.682, -2.917], [1.594, 0.92, -2.917], [3.188, 3.682, -2.917], [0.0, 0.0, -2.277], [1.594, 2.761, -2.277], [3.188, 0.0, -2.277], [4.783, 2.761, -2.277], [0.0, 0.0, -0.32], [1.594, 2.761, -0.32], [3.188, 0.0, -0.32], [4.783, 2.761, -0.32], [4.783, 0.92, 0.32], [6.377, 3.682, 0.32], [1.594, 0.92, 0.32], [3.188, 3.682, 0.32], [4.783, 0.92, 2.277], [6.377, 3.682, 2.277], [1.594, 0.92, 2.277], [3.188, 3.682, 2.277], [0.0, 0.0, 2.917], [1.594, 2.761, 2.917], [3.188, 0.0, 2.917], [4.783, 2.761, 2.917], [-0.002, 0.005, 4.864], [1.592, 2.766, 4.866], [3.192, 0.002, 4.858], [4.787, 2.763, 4.859], [4.778, 0.925, 5.524], [6.372, 3.688, 5.525], [1.599, 0.919, 5.503], [3.194, 3.682, 5.502], [3.203, 3.678, 7.429], [1.608, 0.916, 7.431], [4.769, 0.93, 7.466], [6.364, 3.697, 7.469], [7.973, 2.765, 8.043], [6.377, 0.002, 8.063], [4.781, 2.762, 8.159], [3.187, 0.01, 8.169], [1.627, 2.745, 9.931], [3.234, 5.503, 9.956], [4.742, 2.796, 10.108], [3.136, 0.035, 10.128], [3.147, 3.698, 10.718], [1.545, 0.967, 10.726], [6.423, 3.665, 10.798], [4.828, 0.896, 10.874], [8.113, 4.514, 12.35], [6.466, 1.785, 12.352], [6.328, 0.133, 13.956], [6.836, 3.549, 14.039], [4.677, 4.08, 14.788], [1.211, 1.951, 15.449], [7.785, 5.498, 15.436], [2.48, 3.832, 18.299], [2.399, 0.095, 18.262], [5.588, 2.027, 18.3], [4.549, 0.156, 21.108], [1.358, 1.981, 21.093], [4.57, 3.829, 21.12]]}, "structure_relaxed_in_r2scan": {"lattice_angstrom": [[6.377, 0.0, 0.0], [3.188, 5.523, 0.0], [0.167, 0.644, 39.272]], "species": ["Gd", "Gd", "Gd", "N", "N", "N", "Gd", "Gd", "Gd", "N", "N", "N", "Ga", "Ga", "Gd", "Ga", "Ga", "N", "Ga", "Ga", "Ga", "Ga", "N", "N", "N", "N", "Ga", "Ga", "Ga", "Ga", "N", "N", "N", "N", "Ga", "Ga", "Ga", "Ga", "N", "N", "N", "N", "Ga", "Ga", "Ga", "Ga", "N", "N", "N", "N", "Ga", "Ga", "Ga", "Ga", "N", "N", "N", "N", "Ga", "Ga", "Ga", "Ga", "N", "N", "N", "N", "Ga", "Ga", "Ga", "Ga", "N", "N", "N", "N", "Gd", "Gd", "N", "N", "Gd", "Gd", "Gd", "Gd", "Gd", "Gd", "Gd", "Gd", "Gd"], "cartesian_positions_angstrom": [[2.296, 3.281, -14.782], [5.516, 1.455, -14.612], [5.526, 5.124, -14.693], [7.648, 5.078, -13.814], [4.38, 3.31, -13.818], [1.309, 1.46, -13.766], [3.316, 1.499, -11.928], [3.398, 5.077, -11.922], [6.646, 3.28, -11.746], [5.518, 5.132, -11.173], [5.475, 1.407, -11.306], [2.391, 3.314, -10.873], [2.738, -0.158, -9.286], [5.071, 1.131, -9.415], [2.896, 3.499, -8.726], [5.853, 3.149, -7.987], [0.775, 0.718, -7.964], [7.657, 2.572, -7.427], [0.016, -0.038, -5.684], [1.579, 2.747, -5.54], [3.203, 0.011, -5.212], [4.77, 2.81, -5.688], [4.812, 0.946, -4.914], [6.379, 3.684, -4.847], [1.591, 0.914, -4.847], [3.173, 3.671, -4.889], [4.783, 0.92, -2.917], [6.377, 3.682, -2.917], [1.594, 0.92, -2.917], [3.188, 3.682, -2.917], [0.0, 0.0, -2.277], [1.594, 2.761, -2.277], [3.188, 0.0, -2.277], [4.783, 2.761, -2.277], [0.0, 0.0, -0.32], [1.594, 2.761, -0.32], [3.188, 0.0, -0.32], [4.783, 2.761, -0.32], [4.783, 0.92, 0.32], [6.377, 3.682, 0.32], [1.594, 0.92, 0.32], [3.188, 3.682, 0.32], [4.783, 0.92, 2.277], [6.377, 3.682, 2.277], [1.594, 0.92, 2.277], [3.188, 3.682, 2.277], [0.0, 0.0, 2.917], [1.594, 2.761, 2.917], [3.188, 0.0, 2.917], [4.783, 2.761, 2.917], [-0.008, -0.005, 4.87], [1.585, 2.756, 4.873], [3.185, -0.008, 4.865], [4.78, 2.754, 4.865], [4.772, 0.915, 5.516], [6.365, 3.678, 5.518], [1.592, 0.91, 5.497], [3.187, 3.673, 5.496], [3.187, 3.657, 7.442], [1.592, 0.895, 7.442], [4.753, 0.911, 7.474], [6.346, 3.676, 7.481], [7.956, 2.743, 8.028], [6.36, -0.018, 8.049], [4.763, 2.741, 8.145], [3.172, -0.011, 8.149], [1.599, 2.719, 9.942], [3.205, 5.474, 9.969], [4.727, 2.759, 10.137], [3.128, -0.001, 10.145], [3.122, 3.668, 10.698], [1.531, 0.929, 10.7], [6.4, 3.631, 10.749], [4.813, 0.863, 10.831], [8.095, 4.466, 12.444], [6.486, 1.718, 12.448], [6.24, 0.04, 13.96], [6.78, 3.423, 14.019], [4.755, 4.207, 14.835], [1.391, 2.214, 15.639], [7.895, 5.83, 15.596], [2.697, 4.036, 18.343], [2.501, 0.225, 18.336], [5.704, 2.243, 18.366], [4.633, 0.292, 21.104], [1.45, 2.122, 21.1], [4.651, 3.937, 21.244]]}}], "notes_on_the_results": {"notes": ["in cell 1 one or more of the contact's atoms have at least four N neighbours, as in their nitride, which the mixed layer's thickness can miss; the barrier is that of this reacted interface", "in cell 1 the two interfaces together hold much more N than the semiconductor's formula gives, as the search could add and remove atoms; a real contact with less N to draw on could have another barrier", "in its cell the two crystals have mixed, so the interface isn't abrupt: the barrier there is that of the mixed layer found, and not of the contact's own crystal and face, and the interface energy includes the heat of that reaction, as far as this thin cell and short search let it go", "the search could add or remove atoms at the chemical potentials given, as if from a reservoir, and the interface energy includes what that gained; had the two crystals been their only source, with pure elements left over, the same cells would give −2.71 J/m², or less if those elements reacted in turn", "the bulk lattices, and any relaxation that isn't's, with its printed forces, are from older builds, which hold a lanthanide's 4f shell in the core by other PAW files: pslibrary's, with an added f projector"]}, "run_times": ["structure search with the learned potential PET-MAD (87 atoms): 433 s on 16 vCPUs (AMD EPYC).", "r²SCAN relaxation in our DFT code (87 atoms): 222 s on 16 vCPUs (AMD EPYC).", "r²SCAN single point of a contact's cell in our DFT code (87 atoms): 211 s on 16 vCPUs (Intel Xeon).", "r²SCAN single point of the bulk semiconductor in our DFT code (4 atoms): 3 s on 16 vCPUs (AMD EPYC).", "r²SCAN single points of the bulk references in our DFT code, 2 runs (2 to 4 atoms): 4 to 6 s each on 8 vCPUs (AMD EPYC).", "r²SCAN single points of the bulk references in our DFT code, 2 runs (2 to 4 atoms): 5 to 7 s each on 16 vCPUs (AMD EPYC)."]}